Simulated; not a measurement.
{"formula": "Cu2MoS4", "space_group": "P-42m", "property": "piezoelectric response", "method": {"name": "r²SCAN+rVV10, from the Berry phases and stresses of strained cells, the Born charges and the vibrations at Γ, at 0 K, with the response to a field in r²SCAN", "program": "dft", "known_error": "In our tests of r²SCAN on three crystals like wurtzite, d₃₃ was 2 to 20% from the measured one, and a soft crystal's coefficients, or those whose electrons' and atoms' parts largely cancel, can be much further off."}, "notes": ["The coefficients are the independent ones of one domain, in Voigt's notation, with x along a and y in the plane of a and b. e is for a held strain, and d for a free crystal. Both change sign in the inverted crystal.", "The remaining notes are on the crystal's structure and ground state.", "r²SCAN+rVV10 puts Cu's and Ag's filled d levels too high, so such a compound's gap is typically 0.6 to 1.1 eV too narrow, and can close."], "caution": "Some of these results are doubtful; see the notes after them.", "values": {"largest_longitudinal_e_C_per_m2": 0.06, "largest_longitudinal_d_pC_per_N": 2.1, "largest_shear_d_pC_per_N": 3.7, "size_of_hydrostatic_d_pC_per_N": 0.0, "largest_longitudinal_g_mV_m_per_N": 36.0, "largest_thickness_coupling_k2_percent": 0.1, "largest_shear_thickness_coupling_k2_percent": 0.4, "largest_clamped_film_e31f_C_per_m2": 0.11, "largest_harvesting_figure_GPa": 0.23, "e_C_per_m2": {"e14": 0.03, "e36": 0.08}, "d_pC_per_N": {"d14": 3.7, "d36": 3.7}, "elastic_constants_GPa": {"C11": 123, "C12": 14.0, "C13": 8.7, "C33": 28.2, "C44": 9.4, "C66": 21.2}}, "structure": {"cell": {"a": 5.36, "c": 5.166}, "sites": [["Cu", "2e", 0.5, 0, 0], ["Mo", "1a", 0, 0, 0], ["S", "4n", 0.2404, 0.2404, 0.2494]], "relaxed_in": "r²SCAN+rVV10", "starting_structure": "a calculated one from the Alexandria database"}, "ground_state": {"method": "r²SCAN+rVV10", "program": "dft", "energy_above_hull_meV_per_atom": 75, "magnetic_order": "none"}, "notes_on_the_results": {"notes": ["The longitudinal e is largest in size along (x, y, z) = (0.58, 0.58, 0.58), at +0.06 C/m². Of that, −0.29 comes from the electrons with the atoms held, and +0.35 from the atoms' shifts, to which the vibration at 458 cm⁻¹ (64% S and 33% Mo, by kinetic energy) gives +0.26.", "A plate's most nearly longitudinal thickness vibration has a coupling k² of up to 0.1%, with the plate's normal along (x, y, z) = (0.42, 0.42, 0.80). Along it, the static permittivity with the cell held is 5.9, and the stiffness against stretching is 36 GPa. A shear thickness vibration's k² is up to 0.4%, with the normal along (x, y, z) = (0.59, 0.00, 0.81). Its motion is along (x, y, z) = (0.00, 1.00, 0.00), with an e of 0.05 C/m² in size and a stiffness at zero field of 13.5 GPa. The static permittivity along that normal is 5.9.", "In a film that its substrate holds in the plane, the transverse coefficient e₃₁,f, which is the charge on its faces for a stretch in the plane, is up to 0.11 C/m² in size, with the film's normal along (x, y, z) = (0.33, 0.33, 0.89). With that normal, e₃₁,f is −0.11 C/m² for a stretch along (x, y, z) = (0.71, −0.71, 0.00), against −0.01 for one across that. Of the −0.11, +0.28 comes from the electrons with the atoms held, and −0.39 from the atoms' shifts. The harvesting figure e₃₁,f²/ε is up to 0.23 GPa, with the normal along (x, y, z) = (0.29, 0.29, 0.91), where the film's relative permittivity is 5.5.", "In size, the largest longitudinal d is 2.1 pC/N, along (x, y, z) = (0.58, 0.58, 0.58). The largest voltage coefficient g of a plate with electrodes on its faces, which is d over the free crystal's permittivity, both along its normal, is 36.0 mV m/N, along (x, y, z) = (0.55, 0.55, 0.63). The largest shear coefficient of any cut is 3.7 pC/N in size, with the field along a, and the shear in the plane normal to the field. The crystal isn't polar, so an equal pressure on all sides gives no polarisation.", "No total e here reaches 0.1 C/m², and two programs' values can differ by 0.02 C/m², so e and the figures that follow from it are rough.", "The remaining notes are on the crystal's structure and ground state.", "Another structure of this formula, one built by analogy with a form of Cu₂WS₄, in space group I-42m, lies 7 meV per atom below the crystal."]}, "run_times": {"this_property": ["r²SCAN+rVV10 finite-difference Γ-point phonons with their ground state (7 atoms, 96 k-points): 15 s on 16 vCPUs (AMD EPYC).", "r²SCAN DFPT permittivity and Born charges with their ground state (7 atoms, 96 k-points, further k-points of its own for the field's response): 29 s on 4 vCPUs (AMD EPYC).", "r²SCAN+rVV10 single point with Berry-phase polarisation, 5 runs (7 atoms, 252 k-points): 9 to 43 s each on 4 vCPUs, summing to 89 s.", "Together these used 12 vCPU-minutes."]}}